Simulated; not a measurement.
{"formula": "V2RhC", "space_group": "R-3m", "property": "orbital make-up of the electronic states", "method": {"name": "r²SCAN, with Löwdin's projections of the states", "program": "our DFT code", "known_error": "In our tests on 61 crystals, our DFT code and VASP agreed within 0.05 eV on a centre and 1 point on a share nine times in ten, but another choice of orbitals often changes a share by 10 to 60% of itself, and typically moves a centre by 0.1 eV, or by 0.3 for an early metal's d and 0.7 for a metal's p."}, "notes": ["Our DFT code projects the states on free atoms' orbitals, made orthogonal by Löwdin's method, and our own script averages over energy, so counts and shares are approximate.", "A shell's centre is the mean energy of the middle 80% of its filled states, over all its element's atoms, and its marks are the means around their 10% and 90% points. Its count includes its share of the bonds, so a formally empty shell has one too.", "Energies are from the Fermi level, and states are counted down to −12 eV, or −17 for V 3d and C 2p. A shell may have gaps between its marks, so its centre is a mean and needn't be a level. Weight in a distant band can pull a mark far out, and the centre too.", "Densities of states are of both spins, and are converged to about 5%, except beside narrow peaks and in dips. Those at the Fermi level are averaged over about 0.1 eV, so beside a steep edge they take in its tail.", "The rest of the states lies in shells that aren't named, such as most elements' outer s, or in no orbital, as between the atoms. Most metals' empty p shells aren't projected on, so their neighbours' counts and shares take in part of that weight."], "values": {"filled_shells": {"V 3d": {"electrons_per_atom": 3.8, "centre_eV": -2.84, "lower_mark_eV": -6.6, "upper_mark_eV": -0.4}, "Rh 4d": {"electrons_per_atom": 8.2, "centre_eV": -2.93, "lower_mark_eV": -4.5, "upper_mark_eV": -1.0}, "C 2p": {"electrons_per_atom": 3.3, "centre_eV": -4.83, "lower_mark_eV": -6.5, "upper_mark_eV": -3.1}}, "states_at_the_fermi_level_per_eV_per_atom": 0.83, "mean_states_per_eV_per_atom_in_ranges_from_the_fermi_level": {"−1.5 to 0 eV": 0.69, "−0.3 to 0 eV": 0.79, "0 to 0.3 eV": 0.66, "0 to 1.5 eV": 0.93}, "shares_at_the_fermi_level_percent": {"V 3d": 62, "Rh 4d": 29, "C 2p": 2, "the rest": 8}, "states_at_the_fermi_level_per_eV_per_atom_of_its_element": {"V 3d": 1.03, "Rh 4d": 0.95, "C 2p": 0.054}}, "structure": {"cell": {"a": 2.848, "c": 19.445}, "sites": [["V", "6c", 0, 0, 0.2248], ["Rh", "3a", 0, 0, 0], ["C", "3b", 0, 0, 0.5]], "relaxed_in": "r²SCAN", "starting_structure": "a calculated one from the Alexandria database"}, "ground_state": {"method": "r²SCAN", "program": "our DFT code", "energy_above_hull_meV_per_atom": 25, "magnetic_order": "none"}, "notes_on_the_results": {"notes": ["Within 1.5 eV of the Fermi level the density of states, per eV and atom and averaged over about 0.1 eV, is highest (1.21) at +0.95 eV. Within 1.5 eV of the Fermi level it is lowest (0.43) at −0.90 eV."]}, "run_times": {"this_property": ["Our DFT code, r²SCAN single point with density of states (4 atoms, 14×14×14 k-mesh, 27×27×27 k-mesh for the density of states): 23 s on 16 vCPUs (Intel Xeon)."]}}